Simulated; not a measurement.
{"formula": "Y5SnSe4", "space_group": "I4/m", "property": "orbital make-up of the electronic states", "method": {"name": "r²SCAN+rVV10, with Löwdin's projections of the states", "program": "our DFT code", "known_error": "In our tests on 61 crystals, our DFT code and VASP agreed within 0.05 eV on a centre and 1 point on a share nine times in ten, but another choice of orbitals often changes a share by 10 to 60% of itself, and typically moves a centre by 0.1 eV, or by 0.3 for an early metal's d and 0.7 for a metal's p."}, "notes": ["Our DFT code projects the states on free atoms' orbitals, made orthogonal by Löwdin's method, and our own script averages over energy, so counts and shares are approximate.", "A shell's centre is the mean energy of the middle 80% of its filled states, over all its element's atoms, and its marks are the means around their 10% and 90% points. Its count includes its share of the bonds, so a formally empty shell has one too.", "Energies are from the Fermi level, and states are counted down to −17 eV. A shell may have gaps between its marks, so its centre is a mean and needn't be a level. Weight in a distant band can pull a mark far out, and the centre too.", "Densities of states are of both spins, and are converged to about 5%, except beside narrow peaks and in dips. Those at the Fermi level are averaged over about 0.1 eV, so beside a steep edge they take in its tail.", "The rest of the states lies in shells that aren't named, such as most elements' outer s, or in no orbital, as between the atoms. Most metals' empty p shells aren't projected on, so their neighbours' counts and shares take in part of that weight.", "The d shell of Y is wide enough to take in part of the neighbours' states, so its weight in the filled states and at the Fermi level can be too high.", "These states are calculated without spin–orbit coupling, which would split Se 4p and Sn 5p."], "values": {"filled_shells": {"Y 4d": {"electrons_per_atom": 2.1, "centre_eV": null, "lower_mark_eV": null, "upper_mark_eV": -0.4}, "Sn 5s": {"electrons_per_atom": 1.3, "centre_eV": -7.96, "lower_mark_eV": -8.3, "upper_mark_eV": -6.1}, "Sn 5p": {"electrons_per_atom": 3.2, "centre_eV": -2.19, "lower_mark_eV": -4.1, "upper_mark_eV": -1.5}, "Se 4p": {"electrons_per_atom": 4.6, "centre_eV": -5.1, "lower_mark_eV": -6.1, "upper_mark_eV": -4.2}}, "states_at_the_fermi_level_per_eV_per_atom": 0.39, "mean_states_per_eV_per_atom_in_ranges_from_the_fermi_level": {"−1.5 to 0 eV": 0.2, "−0.3 to 0 eV": 0.35, "0 to 0.3 eV": 0.45, "0 to 1.5 eV": 0.64}, "shares_at_the_fermi_level_percent": {"Y 4d": 82, "Se 4p": 7, "Sn 5p": 5, "the rest": 7}, "states_at_the_fermi_level_per_eV_per_atom_of_its_element": {"Y 4d": 0.63, "Sn 5s": 0.006, "Sn 5p": 0.18, "Se 4p": 0.068}}, "structure": {"cell": {"a": 9.241, "c": 5.849}, "sites": [["Y", "2a", 0, 0, 0], ["Y", "8h", 0.1962, 0.3991, 0], ["Sn", "2b", 0, 0, 0.5], ["Se", "8h", 0.1017, 0.6987, 0]], "relaxed_in": "r²SCAN+rVV10", "starting_structure": "a calculated one from the Alexandria database"}, "ground_state": {"method": "r²SCAN+rVV10", "program": "our DFT code", "energy_above_hull_meV_per_atom": 2, "magnetic_order": "none"}, "notes_on_the_results": {"notes": ["Part of Y 4d lies far down, among the s bands, which pull its lower mark down to −9.7 eV, and can pull its centre too, which comes out at −3.60 eV, so neither is given as a value.", "Within 1.5 eV of the Fermi level the density of states, per eV and atom and averaged over about 0.1 eV, is highest (0.92) at the upper end of that range. Within 1.5 eV of the Fermi level it is lowest (0.075) at −1.45 eV."]}, "run_times": {"this_property": ["Our DFT code, r²SCAN+rVV10 single point with density of states (10 atoms, 7×7×7 k-mesh, 13×13×13 k-mesh for the density of states): 40 s on 16 vCPUs (AMD EPYC)."]}}